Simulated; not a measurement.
{"fragment": "O3", "formula": "O3", "covered_by": "acac*, 3 in the cell, or 1.9 a nm²", "abbreviations": {"acac": "acetylacetonate, C5H7O2"}, "face": "Ru(0001)", "about": "Part of a network of reactions for the thermal atomic layer deposition of Ru on itself. The slab was cut from the crystal at rev-vdW-DF2's lattice (a = 2.711, c = 4.276 Å), and is 6.4 Å thick, with its lowest 50% of atoms held. In rev-vdW-DF2's tests of this slab with Cl, CO and an adatom, a finer k-mesh than the energies' moved an energy of adsorption by up to 0.01 eV (0.5%), a wider cell (where the site was the same) by 0.01 eV (0.6%), and more held layers by 0.07 eV (3.3%), where the percentages are of those energies' mean size.", "method": "Plane-wave PAW DFT in our DFT code. rev-vdW-DF2 made the structures and vibrations, from starts that learned potentials proposed, and r²SCAN+rVV10, optB88-vdW and RPBE are single points on those structures. optB88-vdW is close kin to rev-vdW-DF2, so their agreement shows little. RPBE has no dispersion, so it binds large fragments too weakly, to the slab and to each other. A star marks what is adsorbed. Energies are electronic, with no zero-point energy unless they say so. PET-MAD ran with D3 dispersion. The slab is Ru100, with its lowest 50 atoms held, in a cell of 1.59 nm² by 25 Å, with a dipole correction. Its k-mesh is 2×2 shifted for structures and 3×3 shifted for energies, which are extrapolated from a Gaussian smearing of 0.2 eV. Each energy had a search for lower electronic states. rev-vdW-DF2's also tested for a magnet, and the other methods have spin only where it found one. In a bond or a structure the slab's atoms are marked (s) and the layer's (l), and z is from the slab's highest atom under the layer alone. Atoms count as bonded within 1.22 times the sum of their covalent radii plus 0.1 Å, and hollows of different stacking aren't told apart. Wavenumbers are with the slab held still, so by the reduced mass the stretch of a bond to one of its atoms is too low, by up to about half where that atom is much the lighter. The layer is held still too, so the stretch of a heavy atom's bond to one of its light atoms can be several times too low. The layer's copies are spectators, and whatever the equation names is added to them. Every structure has that same count, which stay whole on the slab but are arranged anew, and its energy is taken against the layer alone, as its own search arranged it, which needn't be the lowest way. What is added can squeeze the spectators into the rest of a small cell, which can cost more than on a wide face at this coverage. Only a metal atom that is added, bare or in a complex, may bond to spectators, and not if one of its ligands is their like. Any other bond to one counts as another species, and so as another step. Whether such a layer would form, or last at a process's temperature, isn't tested here.", "the_layer_alone_in_rev-vdW-DF2": {"copies_by_their_bonds": {"C to 1 Ru (×2); C to 2 Ru; O to 2 Ru (×2)": 3}}, "known_errors": ["Against 9 binding energies of H, O and small molecules on Ru, Rh and Ir, derived from measurements, the mean absolute error was 0.33 eV (29% of the mean size) in rev-vdW-DF2, 0.49 (43%) in r²SCAN+rVV10, 0.33 (29%) in optB88-vdW and 0.29 (25%) in RPBE. In rev-vdW-DF2, all of them were too strong. RPBE's error is mostly that of NH₃ and two alkanes, which it binds too weakly or not at all. In rev-vdW-DF2, 7 differences between them of over 0.2 eV (0.61 on average) were 25% off, and 100% had the right sign. So rev-vdW-DF2 missed our pass mark (0.2 eV and 25%, with differences under 50% off and 85% right in sign). Trends between faces are barely tested. No measured case had a halogen, a precursor or a large ligand, or was on Mo or a compound.", "That check is of clean faces. Among spectators only two values were checked, water's binding among O on Ru and CO's barrier to burning among O on Rh (with 0.44 of a layer, against the measured 0.5), and the mean absolute error was 0.18 eV (20% of the mean size) in rev-vdW-DF2, 0.33 (37%) in r²SCAN+rVV10, 0.18 (21%) in optB88-vdW and 0.27 (30%) in RPBE. These are too few for a pass.", "A lower arrangement may exist. A fragment that is no step's reactant has seldom had such a start.", "Of 161 random states and tops on covered faces, a search twice as long from another seed found one lower by over 0.1 eV for 29 (18%), by 1.12 eV at most, and only a higher one for 25. It found one for 1 of the 2 that had none.", "In 14 random cases with no spin in the narrower cells, VASP's r²SCAN+rVV10 gave the saddles' heights over their two ends within 0.008 eV of this program's on average (1.0% of their mean size), and 0.04 eV at worst."], "search": "The learned potential PET-MAD relaxed 56 starts, and then 64 changes to the lowest. The starts brought the free molecule down onto the layer or into a hole in it, or took its poses from the clean face, so a lower form may lie behind a barrier. Some were set aside, as it broke up (48 starts). Another learned potential relaxed the lowest again. DFT relaxed 5 of the proposed structures.", "reaction": "O3(g) → O3*", "its_energy_eV": {"covered": {"rev-vdW-DF2": -0.62, "r²SCAN+rVV10": -0.67, "optB88-vdW": -0.72, "RPBE": -0.39, "range": "0.33 eV, 55% of their mean size (0.10 eV without RPBE)", "signs": "agree"}}, "entrance": "PET-MAD pressed the molecule through the layer onto the slab and lifted it off in several ways, and DFT relaxed only the highest point of the lowest one or two, with the height of its centre held and springs that keep its bonds from stretching far, which can raise it. A point whose layer then moved by over 0.8 Å is passed over, so the easiest way in may be lower. It lay 5.8 Å from the slab, and at -0.40 eV against the free molecule in rev-vdW-DF2. So no clear barrier over the gas was seen, but the potential may hide one further in. The layer moved by up to 0.7 Å in that relaxation, so a point further in may lie higher.", "in_rev-vdW-DF2": {"bonded": "it lies clear of the slab", "bonds_to_the_slab_Å": "none, and the nearest contact is 4.70 Å", "own_bonds_Å": {"O1–O2": 1.31, "O2–O3": 1.31}, "bader_charge_e": -0.41, "bader_charges_e": {"O1": -0.27, "O2": 0.14, "O3": -0.27}, "work_function_eV": {"the_layer_alone": 4.08, "with_it": 4.95}, "moment_of_the_cell_μB": 0.42, "wavenumbers_cm-1": "31 35 51 63 77 115 656 945 1055", "to_the_nearest_spectators_Å": ["O1–H(l) 2.55", "O3–H(l) 2.69", "O1–C(l) 3.22"], "structure_Å": "O1 0.00 0.00 5.32; O2 -0.44 1.22 5.50; O3 -0.92 1.83 4.45; H(l) 0.99 0.74 3.09; H(l) -2.48 3.94 3.88; C(l) -1.81 -1.11 2.90"}, "notes": ["On the clean face it relaxed to O2* + O*.", "Some of the clean face's values are from a cell of another width."], "doubts": ["Some of these results are doubtful; see the notes after them."], "notes_on_the_results": {"doubts": ["O3* has no bond to the surface, but a Bader charge of -0.41 e in rev-vdW-DF2. The energy of such a transfer of charge depends on the cell's area, and these functionals tend to overstate it.", "In rev-vdW-DF2 4 of 5 starts of O3* didn't stay as they were. The lowest of those became O2* + O*, 5.54 eV below the given state, which may be short-lived.", "On PET-MAD 48 of 56 starts of O3* broke up, so it may split where it reaches the slab, as most of those starts put it in a ready hole in the layer. Its state is only the lowest that stayed whole."]}, "run_times": ["a search for a fragment's layers with the learned potential PET-MAD (226 atoms): 8,138 s on 16 vCPUs (AMD EPYC).", "anneals by molecular dynamics, and relaxations with a learned potential, and not DFT (142 atoms): 126 s on one shared H100.", "relaxations with a learned potential, and not DFT, 2 runs (142 to 145 atoms): 2 to 4 s each on one shared H100.", "rev-vdW-DF2 relaxation of a slab in our DFT code, 9 runs (142 to 145 atoms): 191 to 1,467 s each on 16 vCPUs (AMD EPYC, Intel Xeon).", "rev-vdW-DF2 single point on a slab in our DFT code, with a search for lower electronic states, 6 runs (142 to 145 atoms): 81 to 5,228 s each on 16 vCPUs (AMD EPYC, Intel Xeon).", "a search for a fragment's poses with the learned potential PET-MAD (103 atoms): 929 s on 16 vCPUs (AMD EPYC).", "a search for a fragment's poses among spectators with the learned potential PET-MAD (145 atoms): 2,168 s on 16 vCPUs (AMD EPYC).", "r²SCAN+rVV10 single point on a slab in our DFT code, with a search for lower electronic states, 2 runs (142 atoms): 417 to 477 s each on 16 vCPUs (AMD EPYC).", "optB88-vdW single point on a slab in our DFT code, with a search for lower electronic states, 2 runs (142 atoms): 172 to 211 s each on 16 vCPUs (AMD EPYC).", "RPBE single point on a slab in our DFT code, with a search for lower electronic states, 2 runs (142 atoms): 104 to 133 s each on 16 vCPUs (AMD EPYC).", "rev-vdW-DF2 relaxation with a molecule's height held in our DFT code, with the learned potential PET-MAD choosing the steps, 2 runs (145 atoms): 406 to 535 s each on 16 vCPUs (AMD EPYC).", "r²SCAN+rVV10 single point on a slab in our DFT code, with a search for lower electronic states, 2 runs (145 atoms): 831 to 2,123 s each on 32 vCPUs (AMD EPYC, Intel Xeon).", "optB88-vdW single point on a slab in our DFT code, with a search for lower electronic states, 2 runs (145 atoms): 754 to 1,382 s each on 32 vCPUs (AMD EPYC, Intel Xeon).", "RPBE single point on a slab in our DFT code, with a search for lower electronic states, 2 runs (145 atoms): 624 to 784 s each on 32 vCPUs (AMD EPYC, Intel Xeon).", "rev-vdW-DF2 force constants of an adsorbate by finite differences in our DFT code (145 atoms): 1,368 s on 16 vCPUs (Intel Xeon)."]}